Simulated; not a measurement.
{"formula": "PbS", "space_group": "Fm-3m", "property": "the optical frequencies, with the atoms that move in each", "method": {"name": "lattice dynamics at Γ, starting from the crystal as relaxed in MS2", "program": "VASP 6.6.1", "run_in": "MS2", "as_run": ["VASP calculated the vibrations at Γ from displacements in MS2, for the relaxed crystal."], "in_general": "The harmonic frequencies at the zone centre of the primitive cell are calculated in the ground state's own method and magnetic order, for a metal or an insulator. They leave out the longitudinal shift, anharmonicity and the rest of the zone, so they can't show that a crystal is stable. Against 15 or more crystals' measurements, r²SCAN's and HSE06's highest frequency was typically 2 or 3% off, more if soft. Our DFT code gives the force constants, or VASP the forces on displaced atoms, from which our own scripts take them. The scripts impose the crystal's symmetry and the acoustic sum rule, and find the modes."}, "notes": ["VASP calculated the vibrations at Γ from displacements in MS2, for the relaxed crystal."], "values": {"lowest_optical_vibration_at_Γ_in_cm⁻¹": 63, "highest_vibration_at_Γ_without_the_longitudinal_shift_in_cm⁻¹": 63}, "structure": {"cell": {"a": 5.938}, "sites": [["Pb", "4a", 0, 0, 0], ["S", "4b", 0.5, 0.5, 0.5]], "relaxed_in": "MS2", "starting_structure": "a measured one from the Crystallography Open Database"}, "notes_on_the_results": {"notes": ["Optical vibrations at Γ in cm⁻¹: 63 (×3). Its kinetic energy is 87% S and 13% Pb. In a polar crystal these are the transverse frequencies.", "Each element's frequency in cm⁻¹, if one of its atoms moved in every primitive cell, all in step, with the other atoms held, as a root mean square over sites and directions: Pb 23 and S 59. The root mean square of all the frequencies at Γ, with the three acoustic ones as zero, is 45 cm⁻¹."]}, "run_times": {"this_calculation": ["VASP, MS2 forces in one displaced cell for Γ phonons, 2 runs (2 atoms, 9×9×9 k-mesh): 28 to 29 s each on 16 vCPUs."]}}